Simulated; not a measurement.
{"film": "amorphous In–Ga–Zn oxide (In:Ga:Zn = 1:2:1)", "defect": "an oxygen vacancy", "method": "Plane-wave PAW DFT in VASP 6.6.1, with the potentials In_d, Ga_d_GW, Zn, O and H, at 450 eV, in a periodic amorphous cell of about 72 metal atoms, made self-consistent at the one k-point (¼, ¼, ¼). Each run begins with a rough one in PBEsol, which in a charged cell gives a BRMIX warning, as it starts from neutral atoms. Every run is a single point at a structure that r²SCAN relaxed in our DFT code, in a cell that a learned potential had quenched. A defect's structure is a minimum from a search about one site. It needn't be the lowest there, nor its charge the stable one. The cell has one defect for about 100 O, and a uniform background cancels any charge. Its O are matched to the perfect film's by the least movement, which also names any vacant site, and a distance from the defect is from the nearest of that site and its H. The O K edge is the absorption of X-rays by one O's 1s electron, in the dipole approximation, as the mean of three polarisations. The cell is made self-consistent, without spin, with a whole 1s electron or half of one taken from that O and from the cell, in the meta-GGA r²SCAN or LAK. With that density held, the empty levels are found at four special k-points. A line's energy is its level, plus the cost in total energy of the whole hole in the same functional, plus one constant for each method, which puts crystalline ZnO's highest peak at 537.6 eV, the median of seven published spectra, which span 1.1 eV. Lines are Gaussians, 1 eV wide at half height, and there are no vibrations or excitations of a second electron. Everything is for 528 to 548 eV. The edge is where the cross-section first reaches 0.25 Mb, the mean energy is weighted by it, and a peak is a maximum that stands out by 3% of the highest. An initial-state shift is the depth of r²SCAN's 1s level with no hole, less the mean in the perfect cell. For that, the levels of the half of the atoms that lie furthest from the defect are aligned with the perfect cell's. The O is the hydroxyl's, or at a vacancy the one within 4 Å whose level the vacancy changes most, up or down. It's compared with the O at the same site of the perfect film. A film's spectrum would be the mean over all its O. In, Ga and Zn count as bonded to O within 2.65, 2.35 and 2.5 Å, and to H within 2.45, 2.2 and 2.25, and H to O within 1.3.", "film's_making": "The film is modelled by 8 cubic, periodic and stoichiometric cells of 171 atoms, with no surface and no hydrogen of their own. A learned potential cooled each from a melt, at 10 K/ps from 1,900 to 700 K, at no pressure. r²SCAN relaxed the cells to zero pressure, though a cube keeps a shear stress of about 1 GPa, and aged them: it put a vacancy (neutral, and +2) or a proton at each O, or a hydride beside each metal atom, relaxed, undid that and relaxed again, and kept any form that was over 0.04 eV lower with no O–O or metal–metal bond. A wider search can still find lower ones. A sputtered or ALD film isn't made so, and its structure may differ.", "known_errors": "At three sites in r²SCAN with a whole hole, a 3×3×3 mesh in place of the four k-points changed the cross-section by 1% on average, and moved the edge and peaks by at most 0.1 eV, though a faint peak can come or go. No larger cell was tried, and no second code has repeated a spectrum.", "lab_check": "Six measured peaks of crystalline β-Ga₂O₃, In₂O₃ and Mg(OH)₂ were compared with our nearest ones. On the scale that we had fixed beforehand, from the highest peaks of ZnO and MgO, r²SCAN's with a whole hole were 1.0 eV off on average, or 30% of the peaks' spacing, which misses our bar of 15%. That matched different peaks of MgO, so after seeing the spectra we set the scale here on ZnO alone. On it the miss is 0.5 eV (15%) with a whole hole in either functional, which is no fresh test. Half a hole does as well on the oxides, but gives no separate first peak in the hydroxide. The heights weren't checked, and we found no measured spectrum of a film like these or of a defect.", "series": "O K edges: oxygen vacancies in amorphous In–Ga–Zn oxide (In:Ga:Zn = 1:2:1)", "cell": {"name": "cell 3, site 118", "atoms_with_no_defect": "In18 Ga36 Zn18 O99", "side_Å": 12.83, "film's_density_g/cm³": 5.66}, "charge": "0", "metals_about_the_vacant_site_in_the_perfect_film": "InGaZn", "atoms_within_4_Å_of_the_defect_or_described_below,_by_their_numbers_in_this_cell,_xyz_in_Å": "the vacant site: 0.00 0.00 0.00; Ga 49: 0.82 0.00 -1.39; Zn 62: -1.56 -0.32 0.87; In 13: 0.76 1.72 0.53; O 97: 2.24 1.21 -1.07; O 105: -0.58 -1.79 2.13; O 110: 1.78 -1.54 -1.67; O 96: 0.39 0.92 2.75; O 86: -0.41 2.63 -1.26; O 87: -2.72 1.04 -0.51; O 160: 0.08 0.31 -3.04; O 164: -2.96 -1.59 0.29; Zn 69: 0.59 -3.10 1.27; Ga 32: 0.38 -0.80 3.40; O 159: -2.61 0.71 2.24; O 127: 3.33 -0.32 1.07; Ga 52: -2.18 2.38 -1.64; O 165: -0.16 3.41 1.36; Zn 54: -3.51 -0.57 -1.26; O 84: 2.45 -2.80 0.74; O 130: 2.51 2.49 1.58; O 140: -0.38 -3.85 -0.37; Ga 44: -1.05 -0.94 -3.69", "O": "atom 87", "is": "the most changed O within 4 Å", "neighbours_(and_how_many_O_each_metal_has)": "Ga at 1.83 Å (4 O), Zn at 1.95 Å (4 O), In at 2.21 Å (6 O), Zn at 2.26 Å (4 O)", "from_the_defect_Å": 2.95, "in_the_perfect_film": "Ga at 1.82 Å (4 O), Zn at 1.93 Å (4 O), In at 2.18 Å (6 O), Zn at 2.37 Å (5 O)", "moved_from_there_Å": 0.07, "initial-state_shift_in_r²SCAN_eV": 0.03, "of_which_the_change_from_the_perfect_film_eV": 0.23, "absorption_in_the_perfect_film": {"cross-section_in_Mb_at_every_0.5_eV_from_528_eV": {"r²SCAN, whole hole": "0.00 0.00 0.00 0.00 0.00 0.00 0.02 0.06 0.17 0.37 0.66 0.82 0.80 0.76 0.78 0.85 0.80 0.76 0.81 0.96 1.00 0.89 0.83 0.81 0.73 0.60 0.52 0.46 0.41 0.41 0.39 0.34 0.28 0.28 0.33 0.36 0.35 0.33 0.30 0.28 0.27", "r²SCAN, half a hole": "0.00 0.00 0.00 0.00 0.00 0.01 0.05 0.11 0.20 0.35 0.53 0.66 0.73 0.74 0.81 0.84 0.79 0.78 0.88 1.01 1.09 1.11 1.12 1.11 0.97 0.83 0.73 0.64 0.61 0.56 0.47 0.38 0.35 0.40 0.44 0.43 0.41 0.37 0.33 0.32 0.32", "LAK, whole hole": "0.00 0.00 0.00 0.00 0.00 0.00 0.02 0.08 0.20 0.41 0.68 0.79 0.76 0.73 0.76 0.82 0.79 0.75 0.78 0.91 0.92 0.83 0.80 0.78 0.69 0.57 0.50 0.44 0.40 0.40 0.39 0.34 0.28 0.28 0.33 0.35 0.35 0.32 0.29 0.27 0.27"}, "peaks_in_eV_(and_Mb)": {"r²SCAN, whole hole": "533.6 (0.83), 535.5 (0.85), 537.8 (1.01), 545.5 (0.36)", "r²SCAN, half a hole": "535.3 (0.84), 539.2 (1.12), 545.1 (0.44)", "LAK, whole hole": "533.5 (0.79), 535.5 (0.82), 537.7 (0.94), 545.6 (0.35)"}, "edge_eV": {"r²SCAN, whole hole": 532.23, "r²SCAN, half a hole": 532.18, "LAK, whole hole": 532.14}, "mean_energy_eV": {"r²SCAN, whole hole": 538.64, "r²SCAN, half a hole": 539.04, "LAK, whole hole": 538.61}}, "absorption_with_the_defect": {"cross-section_in_Mb_at_every_0.5_eV_from_528_eV": {"r²SCAN, whole hole": "0.00 0.00 0.00 0.00 0.00 0.00 0.02 0.09 0.22 0.39 0.66 0.89 0.85 0.77 0.77 0.78 0.72 0.72 0.77 0.85 0.85 0.83 0.88 0.92 0.84 0.64 0.52 0.45 0.40 0.41 0.40 0.33 0.28 0.26 0.30 0.33 0.33 0.34 0.34 0.32 0.32", "r²SCAN, half a hole": "0.00 0.00 0.00 0.00 0.00 0.02 0.07 0.15 0.25 0.38 0.60 0.76 0.80 0.80 0.82 0.76 0.74 0.76 0.85 0.92 0.95 1.05 1.13 1.17 1.05 0.86 0.73 0.60 0.59 0.57 0.48 0.39 0.34 0.36 0.40 0.40 0.40 0.39 0.37 0.36 0.37", "LAK, whole hole": "0.00 0.00 0.00 0.00 0.00 0.01 0.03 0.11 0.24 0.42 0.69 0.86 0.79 0.73 0.76 0.75 0.71 0.72 0.74 0.80 0.78 0.79 0.85 0.88 0.80 0.62 0.50 0.43 0.39 0.40 0.39 0.33 0.28 0.27 0.30 0.33 0.33 0.34 0.34 0.32 0.32"}, "peaks_in_eV_(and_Mb)": {"r²SCAN, whole hole": "533.6 (0.90), 535.3 (0.79), 537.7 (0.86), 539.5 (0.92)", "r²SCAN, half a hole": "534.9 (0.82), 539.4 (1.17), 545.2 (0.40)", "LAK, whole hole": "533.5 (0.86), 535.2 (0.76), 537.6 (0.80), 539.4 (0.88)"}, "edge_eV": {"r²SCAN, whole hole": 532.11, "r²SCAN, half a hole": 532.02, "LAK, whole hole": 532.02}, "mean_energy_eV": {"r²SCAN, whole hole": 538.64, "r²SCAN, half a hole": 538.97, "LAK, whole hole": 538.63}}, "change_from_the_perfect_film_eV": {"edge": {"r²SCAN, whole hole": -0.12, "r²SCAN, half a hole": -0.16, "LAK, whole hole": -0.12}, "mean energy": {"r²SCAN, whole hole": 0.0, "r²SCAN, half a hole": -0.07, "LAK, whole hole": 0.02}}, "run_times": ["r²SCAN ground state, with core levels and field gradients, in VASP, 2 runs (170 to 171 atoms): 688 to 829 s each on 16 vCPUs (AMD EPYC, Intel Xeon).", "r²SCAN single point with a core hole, and its absorption at that density, in VASP, 2 runs (170 to 171 atoms): 2,948 to 3,062 s each on 16 vCPUs (AMD EPYC).", "r²SCAN single point with half a core hole, and its absorption at that density, in VASP, 2 runs (170 to 171 atoms): 2,267 to 2,283 s each on 16 vCPUs (AMD EPYC).", "LAK single point with a core hole, and its absorption at that density, in VASP, 2 runs (170 to 171 atoms): 1,972 to 2,294 s each on 16 vCPUs (AMD EPYC).", "LAK ground state, with core levels and field gradients, in VASP, 2 runs (170 to 171 atoms): 621 to 876 s each on 16 vCPUs (Intel Xeon)."]}